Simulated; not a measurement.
{"formula": "BeSeO3·H2O", "space_group": "P2_12_12_1", "property": "point defect", "of": {"defect": "interstitial Li"}, "method": {"name": "HSE06 supercell at one k-point, with the atoms held where r²SCAN left them after a search in PBEsol, and corrected for its size", "program": "VASP 6.6.1, with our DFT code for the band gap and the permittivities, and pydefect 0.10.1 for the correction"}, "notes": ["Charges from +1 to −1 were calculated, in a supercell of 128 atoms whose images lie 11.2 Å apart. There, at one mean-value k-point, away from Γ, VASP relaxed eight defect structures with PBEsol, and then, with r²SCAN, the best at each charge that the defect held. A relaxation stops, often at its first step in the second functional, once it is predicted to gain under 4 meV more in the first or 8 meV in the second, and that gain is counted. One that runs out of steps may have up to 50 meV left. The size correction (after Kumagai and Oba) uses a static permittivity of 4.4 to 6.1 by axis.", "Only its likeliest places were calculated, so a lower one may have been missed. Only the nearest neighbours are listed, so longer bonds may be left out.", "The remaining notes are on the crystal's structure and ground state.", "The gap in r²SCAN is typically 20 to 30% too narrow, by our tests."], "caution": "Some of these results are doubtful; see the notes after them.", "values": {"host_band_gap_eV": 6.58, "stable_charges": [1, 0], "further_charges_may_be_stable": true, "transition_levels": [{"charges": "+1/0", "above_valence_band_eV": 3.88, "below_conduction_band_eV": 2.7}]}, "structure": {"cell": {"a": 5.593, "b": 7.524, "c": 7.819}, "sites": [["Be", "4a", 0.114, 0.2383, 0.2323], ["H", "4a", 0.1325, 0.5918, 0.5588], ["H", "4a", 0.2269, 0.5381, 0.1845], ["Se", "4a", 0.2077, 0.0842, 0.5764], ["O", "4a", 0.091, 0.0874, 0.0836], ["O", "4a", 0.1614, 0.767, 0.2117], ["O", "4a", 0.21, 0.8302, 0.8841], ["O", "4a", 0.2336, 0.4152, 0.142]], "relaxed_in": "r²SCAN", "starting_structure": "a calculated one from the Materials Project"}, "ground_state": {"method": "r²SCAN", "program": "our DFT code", "energy_above_hull_meV_per_atom": 0, "magnetic_order": "none"}, "notes_on_the_results": {"notes": ["VASP then ran HSE06 on three of the defect's structures and on the perfect cell, with the atoms held. Those are the states that were stable in r²SCAN or might become so, and the hybrid hasn't tested any other charge. The valence-band top is the perfect cell's highest level, moved by r²SCAN's step from its k-point to the true top, and the gap of 6.6 eV is HSE06's by our DFT code.", "The study in r²SCAN has these doubts. A charge more negative than 0 would be unusual for this defect, and isn't counted. Whether a charge more negative than 0 is stable isn't known, since that turns on an energy that this method can't give. The hybrid ran only on its structures, so a level beside a charge of −1 isn't settled here either.", "As the Fermi level rises through the gap, the defect's charge seems to go from +1 to 0, then −1. (+1/0) lies 3.88 eV above the valence-band top and 2.70 eV below the conduction-band bottom. (0/−1) isn't settled, and came out 3.95 eV above the valence-band top and 2.63 eV below the conduction-band bottom.", "Counting from the valence-band top, the study from r²SCAN's energies, in the same gap, has (+1/0) at 3.71 eV; (0/−1) at 3.93 eV. Not all of that study's levels are settled.", "At a charge of +1, it has 4 O at 1.89 to 2.24 Å and 1 H at 2.08 Å. At a charge of 0, with one unpaired electron and 62% of the atoms' spin on one Se, it has 3 O at 1.83 to 2.06 Å and 1 H at 2.13 Å, and one H atom has moved 2.5 Å off its site. At a charge of −1, it has 4 O at 1.82 to 2.08 Å and 1 H at 2.15 Å, and one H atom has moved 2.6 Å off its site.", "At a charge of −1 the defect has more electrons than its kind usually holds. The extra electrons may be trapped on the host's atoms beside it, and no run shows whether they would be lower if trapped far away.", "HSE06 often makes so wide a gap too narrow, by a few tenths of an eV or, in the widest, by over 2 eV, so levels may lie further from one edge or both than is given, and one just inside the true gap may be missed."], "on_the_method": {"known_error": "This sort of defect wasn't checked systematically, but donors' levels deeper than 0.1 eV were 0.3 eV from measured ones on average, and anion vacancies' 0.5 eV."}}, "run_times": {"this_property": ["Our DFT code, r²SCAN single point (32 atoms, 36 k-points): 30 s on 4 vCPUs (Intel Xeon).", "Our DFT code, HSE06 single point with band energies (32 atoms, 16 k-points, bands at 1 k-point): 62 s on 16 vCPUs (AMD EPYC).", "Our DFT code, r²SCAN single point with band energies (32 atoms, 54 k-points, bands at 4 k-points): 25 s on 4 vCPUs (AMD EPYC).", "Our DFT code, r²SCAN DFPT Γ-point phonons, permittivity and Born charges with their ground state (32 atoms, 36 k-points, further k-points of its own for the field's response): 80 s on 16 vCPUs (AMD EPYC).", "pydefect, finite-size charge corrections, 10 runs: 2 to 3 s each on 4 vCPUs (AMD EPYC), summing to 26 s.", "Its runs, timed or not, include those on the perfect crystal, and the semilocal search for the defect's structures."]}}